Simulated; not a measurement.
{"formula": "Na2UO4", "space_group": "Pbam", "property": "Seebeck coefficient against doping and temperature", "of": {"carriers": "electrons"}, "method": {"name": "Boltzmann equation at a constant relaxation time, on r²SCAN's bands with spin–orbit coupling", "program": "The DFT code and BoltzTraP2 26.3.1", "known_error": "In our only tests with gaps over 1 eV in r²SCAN, on three oxides and TiCoSb, whose gaps reach 2.2 eV, it fell short of all 14 measured coefficients, typically by a third. Our checks add no k-points between the lines that a note describes, so a value can occasionally be off by several times what they show, above all where many bands cross near an edge, as in a supercell."}, "notes": ["Each mass is that of one parabolic band with as many electrons and the same conductivity or Seebeck coefficient.", "While one sign of carrier conducts, the coefficient depends on how the relaxation time changes with energy, and not on its length. The second set of values has scattering in proportion to the density of states, which in doped crystals missed measurements by more, nearly always falling short, and sometimes had the wrong sign.", "Doping only moves the Fermi level in the static crystal's bands, which is crude at 10²¹ per cm³. Phonon drag and polarons are left out, and whether the crystal can be so doped or so heated isn't calculated.", "The remaining notes are on the crystal's structure and ground state.", "Where empty 5f levels set the gap, that in r²SCAN can be far narrower than a hybrid functional's, and we haven't tested it against measurement.", "With spin–orbit coupling a gap in r²SCAN is usually too narrow, so it needn't be nearer the real one than the gap without."], "caution": "Some of these results are doubtful; see the notes after them.", "values": {"net_doping_per_cm3": [1e+18, 1e+19, 1e+20, 1e+21], "seebeck_coefficient_microvolt_per_K": {"300 K": [-797, -598, -400, -199], "600 K": [-826, -627, -428, -226], "900 K": [-836, -639, -440, -238]}, "seebeck_coefficient_with_scattering_by_density_of_states_microvolt_per_K": {"300 K": [-813, -614, -416, -216], "600 K": [-831, -633, -434, -230], "900 K": [-832, -638, -439, -236]}, "seebeck_coefficient_by_axis_microvolt_per_K": {"a": {"300 K": [-738, -539, -340, -134], "600 K": [-787, -589, -390, -191], "900 K": [-812, -620, -421, -222]}, "b": {"300 K": [-762, -564, -365, -160], "600 K": [-826, -628, -430, -234], "900 K": [-798, -657, -459, -261]}, "c": {"300 K": [-801, -602, -404, -202], "600 K": [-827, -629, -430, -228], "900 K": [-837, -640, -441, -239]}}, "conductivity_over_relaxation_time_1e18_per_ohm_m_s": {"300 K": [0.0029, 0.029, 0.29, 2.8], "600 K": [0.0022, 0.022, 0.22, 2.1], "900 K": [0.0017, 0.017, 0.17, 1.6]}, "conductivity_over_relaxation_time_by_axis_1e18_per_ohm_m_s": {"a": {"300 K": [0.00049, 0.0049, 0.048, 0.39], "600 K": [0.00025, 0.0025, 0.025, 0.22], "900 K": [0.00017, 0.0017, 0.016, 0.15]}, "b": {"300 K": [6.8e-05, 0.00068, 0.0067, 0.06], "600 K": [4.4e-05, 0.00044, 0.0044, 0.041], "900 K": [3.7e-05, 0.00036, 0.0035, 0.034]}, "c": {"300 K": [0.0081, 0.081, 0.81, 7.9], "600 K": [0.0064, 0.063, 0.63, 6.1], "900 K": [0.0048, 0.048, 0.48, 4.6]}}, "undoped_seebeck_coefficient_microvolt_per_K": {"900 K": 545}, "undoped_seebeck_coefficient_with_scattering_by_density_of_states_microvolt_per_K": {"900 K": 867}, "undoped_seebeck_coefficient_by_axis_microvolt_per_K": {"a": {"900 K": 934}, "b": {"900 K": 1090}, "c": {"900 K": 310}}, "undoped_conductivity_over_relaxation_time_1e18_per_ohm_m_s": {"900 K": 9.7e-05}, "undoped_conductivity_over_relaxation_time_by_axis_1e18_per_ohm_m_s": {"a": {"900 K": 3.3e-05}, "b": {"900 K": 6.1e-05}, "c": {"900 K": 0.0002}}, "undoped_carriers_of_each_sign_per_cm3": {"900 K": 1.5e+16}, "fermi_level_above_the_conduction_band_bottom_eV": {"300 K": [-0.19, -0.13, -0.07, -0.01], "600 K": [-0.42, -0.3, -0.18, -0.06], "900 K": [-0.66, -0.49, -0.31, -0.12]}, "conductivity_mass_in_electron_masses": {"300 K": [9.8, 9.8, 9.8, 10], "600 K": [13, 13, 13, 13], "900 K": [17, 17, 17, 18]}, "seebeck_mass_in_electron_masses": {"300 K": [10, 10, 10, 9.5], "600 K": [6.5, 6.5, 6.5, 6.0], "900 K": [4.8, 4.8, 4.8, 4.4]}, "highest_power_factor_over_relaxation_time_1e10_W_per_m_K2_s": {"300 K": 11, "600 K": 11, "900 K": 9.1}, "doping_at_that_power_factor_per_cm3": {"300 K": 1e+21, "600 K": 1e+21, "900 K": 1e+21}, "seebeck_coefficient_at_that_power_factor_microvolt_per_K": {"300 K": -199, "600 K": -226, "900 K": -238}, "gap_of_these_bands_eV": 1.86}, "structure": {"cell": {"a": 5.686, "b": 9.694, "c": 3.51}, "sites": [["Na", "4g", 0.0582, 0.3158, 0], ["U", "2b", 0, 0, 0.5], ["O", "4g", 0.211, 0.0543, 0], ["O", "4h", 0.1459, 0.8216, 0.5]], "relaxed_in": "r²SCAN", "starting_structure": "a calculated one from the Materials Project"}, "ground_state": {"method": "r²SCAN", "program": "dft", "energy_above_hull_meV_per_atom": 0, "magnetic_order": "none"}, "notes_on_the_results": {"notes": ["The electrons are so heavy that they may hop rather than move in bands, which the calculation assumes.", "The bands have a gap of 1.86 eV, against a gap of 2.13 eV without spin–orbit coupling. r²SCAN puts empty f bands too low and filled ones too high, so these results would be unreliable if the narrow f bands of U lay near a band edge, which this calculation doesn't tell.", "Within 0.3 eV of their bottom, the conduction bands have minima at the zone-boundary point k = (0.5, 0.5, 0) (one valley, shared by 2 bands) and at the zone-boundary point k = (0.5, 0.5, 0.5) (one valley, shared by 2 bands, 0.16 eV higher). Here k is in the reciprocal axes of the conventional cell. Valleys with a barrier of under 15 meV between them count as one. Where two bands cross, the interpolation can make the crossing look like a valley.", "The electrons are so heavy that their band is probably the f band of U, so these values are unreliable.", "The sums count the calculated bands' states within 1.2 eV of the band edges, with BoltzTraP2's limit on the Fermi function's argument (fd._FD_XMAX) set to 60. For the second set, our script finds the mean squared velocity at each energy in bins of 0.005 meV, on up to eight randomly shifted k-meshes.", "BoltzTraP2 interpolated the bands from 245 k-points that symmetry leaves distinct, and misses further points near the edges by about 1 meV. The crystal's lattice planes lie up to 9.7 Å apart, so each k-point near a band edge was put on a line of 12 across the zone, at right angles to those planes. As a check, the sums were repeated with lines of half as many, and with a Fourier series that is smoother from one line to the next, each time with other random shifts. That changes the given tables of Seebeck coefficients and conductivities by 5% or less, with a coefficient's size taken as at least 86 μV/K and at most 500.", "The undoped values hang on the gap, and the coefficient above all on the assumption that electrons and holes have the same relaxation time. At 900 K they hold only for a perfect crystal, since a real one's defects can outnumber so few carriers. At 300 and 600 K so few carriers cross the gap that they aren't given.", "The values without an axis are for grains of all orientations side by side. It can conduct under 5% as well along a and along b as it does at best, so the coefficient there is of little use.", "The highest power factor is sought among the dopings of 10¹⁷ to 10²¹ per cm³ that give the coefficient the carriers' own sign, and leave the Fermi level within 0.5 eV of the gap. At 300, 600 and 900 K it is still rising at one of those limits."]}, "run_times": {"this_property": ["r²SCAN+SOC single point with band energies, 2 runs (14 atoms, 48 k-points): 44 s (bands at 46 k-points) and 2.8 min (bands at 173 k-points) on 16 vCPUs.", "r²SCAN+SOC single point with band energies (14 atoms, 48 k-points, bands at 68 k-points): 2.2 min on 4 vCPUs (AMD EPYC 9R45).", "BoltzTraP2, band interpolation and Boltzmann transport, 3 runs (14 atoms, 12 bands): from 14 s (134 irreducible k-points) to 16 s (245 irreducible k-points) on 4 vCPUs (AMD EPYC), summing to 44 s.", "BoltzTraP2, band interpolation and search for valleys (14 atoms, 12 bands, 78 irreducible k-points): 2 s on 4 vCPUs (AMD EPYC).", "Together these used 68 vCPU-minutes."]}}